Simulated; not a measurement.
{"formula": "LaAgAl", "space_group": "Imm2", "property": "orbital make-up of the electronic states", "method": {"name": "r²SCAN, with Löwdin's projections of the states", "program": "our DFT code", "known_error": "In our tests on 61 crystals, our DFT code and VASP agreed within 0.05 eV on a centre and 1 point on a share nine times in ten, but another choice of orbitals often changes a share by 10 to 60% of itself, and typically moves a centre by 0.1 eV, or by 0.3 for an early metal's d and 0.7 for a metal's p."}, "notes": ["Our DFT code projects the states on free atoms' orbitals, made orthogonal by Löwdin's method, and our own script averages over energy, so counts and shares are approximate.", "A shell's centre is the mean energy of the middle 80% of its filled states, over all its element's atoms, and its marks are the means around their 10% and 90% points. Its count includes its share of the bonds, so a formally empty shell has one too.", "Energies are from the Fermi level, and states are counted down to −12 eV, or −17 for La 5d and Al 3p. A shell may have gaps between its marks, so its centre is a mean and needn't be a level. Weight in a distant band can pull a mark far out, and the centre too.", "Densities of states are of both spins, and are converged to about 5%, except beside narrow peaks and in dips. Those at the Fermi level are averaged over about 0.1 eV, so beside a steep edge they take in its tail.", "The rest of the states lies in shells that aren't named, such as most elements' outer s, or in no orbital, as between the atoms. Most metals' empty p shells aren't projected on, so their neighbours' counts and shares take in part of that weight.", "The d shell of La is wide enough to take in part of the neighbours' states, so its weight in the filled states and at the Fermi level can be too high.", "The f shell of La is empty in the free atom, so its count is mixed in from other states, and its weight in the filled states and at the Fermi level depends much on the projection."], "caution": "The crystal's structure or ground state is in some doubt; see the notes after the results.", "structure": {"cell": {"a": 4.761, "b": 7.585, "c": 8.046}, "sites": [["La", "2a", 0, 0, 0], ["La", "2b", 0, 0.5, 0.0699], ["Ag", "4d", 0, 0.2143, 0.371], ["Al", "4d", 0, 0.3134, 0.7029]], "relaxed_in": "r²SCAN", "starting_structure": "a calculated one, made by putting other elements into a structure from the Materials Project or the Crystallography Open Database and relaxing it with the learned potential PET-OMat"}, "values": {"filled_shells": {"La 5d": {"electrons_per_atom": 2.2, "centre_eV": -2.09, "lower_mark_eV": -5.6, "upper_mark_eV": -0.3}, "La 4f": {"electrons_per_atom": 0.2, "centre_eV": -1.48, "lower_mark_eV": -5.1, "upper_mark_eV": -0.2}, "Ag 4d": {"electrons_per_atom": 9.7, "centre_eV": -5.24, "lower_mark_eV": -5.7, "upper_mark_eV": -4.6}, "Al 3p": {"electrons_per_atom": 2.3, "centre_eV": -1.86, "lower_mark_eV": -5.0, "upper_mark_eV": -0.4}}, "states_at_the_fermi_level_per_eV_per_atom": 0.53, "mean_states_per_eV_per_atom_in_ranges_from_the_fermi_level": {"−1.5 to 0 eV": 0.65, "−0.3 to 0 eV": 0.47, "0 to 0.3 eV": 0.62, "0 to 1.5 eV": 0.72}, "shares_at_the_fermi_level_percent": {"La 5d": 56, "Al 3p": 22, "La 4f": 4, "Ag 4d": 3, "the rest": 15}, "states_at_the_fermi_level_per_eV_per_atom_of_its_element": {"La 5d": 0.9, "La 4f": 0.068, "Ag 4d": 0.044, "Al 3p": 0.34}}, "ground_state": {"method": "r²SCAN", "program": "our DFT code", "energy_above_hull_meV_per_atom": 0, "magnetic_order": "none"}, "notes_on_the_results": {"notes": ["Within 1.5 eV of the Fermi level the density of states, per eV and atom and averaged over about 0.1 eV, is highest (1.03) at +0.60 eV. It stays above half of that from −0.03 to +0.93 eV. Within 1.5 eV of the Fermi level it is lowest (0.35) at the lower end of that range.", "The remaining notes are on the crystal's structure and ground state.", "Learned potentials relaxed some other structures of this formula and put them higher, and DFT didn't calculate them, so one may still be lower."]}, "run_times": {"this_property": ["Our DFT code, r²SCAN single point with density of states (6 atoms, 9×9×9 k-mesh, 16×16×16 k-mesh for the density of states): 56 s on 16 vCPUs (AMD EPYC)."]}}